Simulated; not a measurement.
{"formula": "KSbBr2F4", "space_group": "P4_2/m", "property": "relaxed structure and formation energy", "method": {"name": "r²SCAN", "program": "dft", "known_error": "On oxides and halides in our tests, it missed measured formation enthalpies by 0.07 eV per atom and volumes by 1% on average. Its competing phases and elements may have used any of our builds. Put on one zero, their energies agreed within 0.13 meV per atom in nine of ten, but about one magnetic run in fifty ended in another state."}, "notes": ["The values with spin–orbit coupling rest on a further run, with no atom moved. All the others leave it out.", "The hull is built from a list of measured and predicted phases of these elements, in the same method. Most of those were relaxed by a learned potential and then loosely by DFT, which in a few left the potential's cell as it was.", "The formation energy is relative to bcc K, rhombohedral Sb, solid Br₂ and F₂ molecules.", "Our list of phases has no other structure of this formula, so none was compared.", "The gap of a halide in r²SCAN is typically 25 to 35% too narrow, by our tests."], "structure": {"cell": {"a": 6.196, "c": 10.94}, "sites": [["K", "2e", 0, 0, 0.25], ["Sb", "2c", 0, 0.5, 0], ["Br", "4j", 0.2979, 0.2282, 0], ["F", "8k", 0.1441, 0.664, 0.1247]], "relaxed_in": "r²SCAN", "before_relaxation": {"source": "a calculated one, made by putting other elements into a structure from the Materials Project or the Crystallography Open Database and relaxing it with the learned potential PET-OMat", "space_group": "P4_2/m", "cell": {"a": 6.469, "c": 10.998}, "sites": [["K", "2e", 0, 0, 0.25], ["Sb", "2c", 0, 0.5, 0], ["Br", "4j", 0.2996, 0.2515, 0], ["F", "8k", 0.1322, 0.6672, 0.126]]}}, "values": {"formation_energy_eV_per_atom": -2.122, "energy_above_hull_meV_per_atom": 26, "cohesive_energy_eV_per_atom": 3.32, "band_gap_eV": 3.31, "gap_is_direct": false, "least_direct_gap_eV": 3.51, "density_g_per_cm3": 3.14, "volume_Å3_per_atom": 26.25, "magnetic_order": "none", "formation_energy_with_spin_orbit_eV_per_atom": -2.116, "band_gap_with_spin_orbit_eV": 3.25, "least_direct_gap_with_spin_orbit_eV": 3.47, "dimensions_of_bonding": 3, "is_polar": false, "nearest_neighbours_Å": {"Sb–F": 1.92, "Sb–Br": 2.5, "K–F": 2.65}, "neighbours": {"K": "4 F at 2.65 Å and 4 Br at 3.59 Å", "Sb": "4 F at 1.92 Å and 2 Br at 2.50 Å [SbF₄Br₂ octahedron]", "Br": "1 Sb at 2.50 Å and 2 K at 3.59 Å", "F": "1 Sb at 1.92 Å and 1 K at 2.65 Å"}, "lowest_mixture_of_other_formulas": [{"formula": "KSbF6", "space_group": "R-3", "share_of_atoms": 0.667, "formation_energy_eV_per_atom": -2.777, "structure_is_by_analogy": true}, {"formula": "KSbBr6", "space_group": "C2/c", "share_of_atoms": 0.333, "formation_energy_eV_per_atom": -0.889, "structure_is_from": "Alexandria"}], "energy_above_that_mixture_meV_per_atom": 26}, "notes_on_the_results": {"notes": ["DFT reaches this structure both by itself and after a learned potential has taken the relaxation's first steps. No distortion of lower symmetry was looked for, except any that an order of spins or orbitals brings, so the crystal may be unstable against one.", "No moments survive from a start with parallel spins.", "The band gap is indirect, from A to Γ. The least direct gap lies at Γ."]}, "run_times": {"relaxation_and_ground_state": ["r²SCAN single point, 4 runs (16 atoms): from 10 s (16 k-points) to 27 s (36 k-points, spin-polarised) on 4 vCPUs (Intel Xeon), summing to 81 s.", "r²SCAN relaxation (16 atoms, 36 k-points, 6 steps): 12 s on 16 vCPUs (Intel Xeon).", "r²SCAN relaxation (16 atoms, 18 k-points, 6 steps): 17 s on 4 vCPUs (Intel Xeon).", "r²SCAN single point with band energies (16 atoms, 36 k-points, bands at 29 k-points): 4 s on 16 vCPUs (AMD EPYC).", "r²SCAN single point with band energies (16 atoms, 36 k-points, bands at 13 k-points): 14 s on 4 vCPUs (Intel Xeon).", "r²SCAN+SOC single point with band energies (16 atoms, 16 k-points, bands at 11 k-points): 17 s on 16 vCPUs (Intel Xeon).", "Together these used 16 vCPU-minutes."]}}